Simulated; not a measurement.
{"formula": "Cd3Te2Se", "space_group": "Cc", "property": "point defect", "of": {"defect": "Te on Cd's site", "site": ["Cd", "4a", 0.0038, 0.2404, 0.5182]}, "method": {"name": "r²SCAN+rVV10 supercell at one k-point, searched from several starting structures in PBEsol, corrected for its size, and set against HSE06's band edges", "program": "VASP 6.6.1, with our DFT code for the band edges and the permittivity, and pydefect 0.10.1 for the correction"}, "notes": ["The remaining notes are on the crystal's structure and ground state.", "Without spin–orbit coupling, a narrow gap in r²SCAN+rVV10 of a compound of Sb, Te, Hg or Tl can be too wide as well as too narrow.", "With spin–orbit coupling a gap in r²SCAN+rVV10 is usually too narrow, so it needn't be nearer the real one than the gap without."], "caution": "Some of these results are doubtful; see the notes after them.", "structure": {"cell": {"a": 7.808, "b": 13.531, "c": 7.801, "beta": 109.37}, "sites": [["Cd", "4a", 0, 0.0756, 0], ["Cd", "4a", 0.0038, 0.2404, 0.5182], ["Cd", "4a", 0.0236, 0.4164, 0.0196], ["Te", "4a", 0.3831, 0.0846, 0.1373], ["Te", "4a", 0.3844, 0.2533, 0.6368], ["Se", "4a", 0.3839, 0.42, 0.138]], "relaxed_in": "r²SCAN+rVV10", "starting_structure": "a calculated one from the Alexandria database"}, "values": {"host_band_gap_eV": 1.47, "stable_charges": [2, 1, 0, -1, -2], "transition_levels": [{"charges": "+2/+1", "above_valence_band_eV": 0.13, "below_conduction_band_eV": 1.34}, {"charges": "+1/0", "above_valence_band_eV": 0.63, "below_conduction_band_eV": 0.84}, {"charges": "0/-1", "above_valence_band_eV": 1.28, "below_conduction_band_eV": 0.18}, {"charges": "-1/-2", "above_valence_band_eV": 1.39, "below_conduction_band_eV": 0.08}], "formation_energy_with_fermi_level_at_valence_band_top_eV": {"+2": 0.91, "+1": 1.04, "0": 1.67, "-1": 2.95, "-2": 4.34}, "formation_energy_with_fermi_level_in_mid_gap_eV": 1.67, "growth_for_these_energies": {"favours_the_defect": "most", "chemical_potentials_from_elements_at_0_K_eV": {"Te": 0.0, "Cd": -1.03}, "in_equilibrium_with": ["the phases into which the crystal would decompose, in its place", "elemental Te", "solid CdTe from the Materials Project"]}, "opposite_growth": {"chemical_potentials_from_elements_at_0_K_eV": {"Te": -1.03, "Cd": 0.0}, "in_equilibrium_with": ["the phases into which the crystal would decompose, in its place", "elemental Cd", "solid CdTe from the Materials Project"], "adds_to_formation_energy_eV": 2.07}, "unpaired_electrons": {"+2": 0, "+1": 1, "0": 0, "-1": 1, "-2": 0}, "capture_of_a_carrier": {"charge_before": 1, "captures": "electron", "zero_phonon_line_eV": 0.84, "relaxation_energy_eV": 0.35, "mean_phonon_energy_meV": 15, "huang_rhys_factor": 24.0, "classical_barrier_to_nonradiative_capture_eV": 0.17, "emission_peak_if_radiative_eV": 0.49, "emission_width_at_300_K_eV": 0.32}}, "ground_state": {"method": "r²SCAN+rVV10", "program": "our DFT code", "energy_above_hull_meV_per_atom": 7, "magnetic_order": "none"}, "notes_on_the_results": {"notes": ["Charges from +4 to −2 were calculated, in a supercell of 48 atoms whose images lie 11.9 Å apart. There, at one mean-value k-point, away from Γ, VASP relaxed 31 defect structures with PBEsol, and then, with r²SCAN+rVV10, the best at each charge that the defect held. A relaxation stops, often at its first step in the second functional, once it is predicted to gain under 4 meV more in the first or 8 meV in the second, and that gain is counted. One that runs out of steps may have up to 50 meV left. The size correction (after Kumagai and Oba) uses a static permittivity of 10.4. Of three sites it is on the one that is lowest at a charge of +4, by 0.00 and 0.19 eV in PBEsol. Its other charges were started only there, and on another site its levels may differ.", "Aligned by the mean electrostatic potential, HSE06's valence-band top lies 0.23 eV below r²SCAN+rVV10's, and its conduction-band bottom 0.21 eV above r²SCAN+rVV10's, whose gap is 1.03 eV with the supercell's settings. These values leave out spin–orbit coupling, which narrows the ground state's gap by 0.21 eV. Unless it is said below, a deep level stays put while those edges move, so its depth changes by that edge's shift.", "At a charge of +2, it has 1 Se at 2.82 Å and 3 Te at 2.91 to 2.94 Å, where Cd had 1 Se at 2.65 Å and 3 Te at 2.81 Å. At a charge of +1, with one unpaired electron and 81% of the atoms' spin on two Te, it has 1 Se at 2.80 Å and 3 Te at 2.89 to 3.37 Å, where Cd had 1 Se at 2.65 Å and 3 Te at 2.81 Å, and lies 0.7 Å off the site. At a charge of 0, it has 1 Se at 2.83 Å, 3 Te at 2.89 to 3.62 Å and 1 Cd at 3.45 Å, where Cd had 1 Se at 2.65 Å and 3 Te at 2.81 Å, and lies 1.0 Å off the site. At a charge of −1, with one unpaired electron and 50% of the atoms' spin on one Te, it has 1 Se at 2.66 Å, 1 Cd at 2.85 Å and 2 Te at 3.14 to 3.33 Å, where Cd had 1 Se at 2.65 Å and 3 Te at 2.81 Å (of which 1 Te is now 3.71 Å away), and lies 1.4 Å off the site, and one Se atom has moved 1.2 Å away from the defect's site. At a charge of −2, it has 1 Se at 2.67 Å, 2 Cd at 2.80 to 2.93 Å and 1 Te at 3.25 Å, where Cd had 1 Se at 2.65 Å and 3 Te at 2.81 Å (of which 2 Te are now 3.79 Å away), and lies 1.8 Å off the site, and one Se atom has moved 1.5 Å away from the defect's site.", "These energies put the crystal 7 meV per atom above its competing phases of other formulas, which is within the functional's error, so it is taken as level with them, which narrows the chemical potentials' range or fixes them.", "At a charge of +1 the defect can capture an electron from the conduction-band bottom, which frees 0.84 eV. The atoms then move, by 5.4 amu^½ Å in mass-weighted distance, and give 0.35 eV to phonons, so the emission peaks at 0.49 eV. Of that relaxation, 0.07 eV is the correction for the cell's size, mostly for the ions' polarisation beyond it. The motion and its forces are only those within the cell. By the forces that set off that motion, the phonons' mean energy is 15 meV, and so the Huang–Rhys factor is 24. That makes the band 0.17 eV wide at half its height in the cold, and 0.32 eV at 300 K. The two states' parabolas cross 0.17 eV up, which is the classical barrier to capture without light. Any error in HSE06's gap passes into these energies. Stiff modes rule the phonons' mean energy, so the Huang–Rhys factor is a lower bound. In our tests in GaN, this method's emission peaks were 0.15 to 0.9 eV too low.", "That near the valence-band top, and at so high a charge, (+2/+1) may not lie in the gap at all, given the error of the correction for the cell's size. That near the conduction-band bottom, and at so high a charge, (−1/−2) may not lie in the gap at all, given the error of the correction for the cell's size.", "The level (+2/+1) lies inside r²SCAN's own valence band, and would leave the gap if it moved with that edge to HSE06's. The level (0/−1) lies inside r²SCAN's own conduction band, and would leave the gap if it moved with that edge to HSE06's. The level (−1/−2) lies inside r²SCAN's own conduction band, and would leave the gap if it moved with that edge to HSE06's. The charge −1 is stable by only 0.05 eV, which is within this method's error, so it may not be stable at all. Only the nearest neighbours are listed, so longer bonds may be left out."], "on_the_method": {"known_error": "This sort of defect wasn't checked systematically, but donors' levels deeper than 0.1 eV were 0.4 eV from measured ones on average, and anion vacancies' 0.6 eV; formation energies were 0.5 eV off for Schottky and Frenkel pairs, nearly all in halides, and a like calculation of neutral oxygen vacancies was 0.8 eV off."}}, "run_times": {"this_property": ["Our DFT code, r²SCAN single point, 2 runs (12 atoms): 49 s (3×3×3 k-mesh) and 52 s (108 k-points) on 4 vCPUs.", "Our DFT code, r²SCAN single point with band energies, 2 runs (12 atoms, 3×3×3 k-mesh): 15 s (bands at 5 k-points) and 65 s (bands at 80 k-points) on 4 vCPUs.", "Our DFT code, HSE06 single point (12 atoms, 36 k-points): 3.1 min on 16 vCPUs (AMD EPYC).", "Our DFT code, r²SCAN single point with band energies (12 atoms, 60 k-points, bands at 4 k-points): 60 s on 4 vCPUs (Intel Xeon Platinum 8259CL).", "Our DFT code, r²SCAN DFPT Γ-point phonons, permittivity and Born charges with their ground state (12 atoms, 4×4×4 k-mesh, 6×6×6 k-mesh for the density and further k-points of its own for the field's response): 17 s on one H100 GPU.", "pydefect, finite-size charge corrections, 30 runs: 2 to 3 s each on 4 vCPUs, summing to 63 s.", "Its runs, timed or not, include those on the perfect crystal, and any on an element, but not those behind its hull of competing phases."]}}